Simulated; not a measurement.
{"formula": "BaRhIn5", "space_group": "P4/mmm", "property": "orbital make-up of the electronic states", "method": {"name": "r²SCAN, with Löwdin's projections of the states", "program": "our DFT code", "known_error": "In our tests on 61 crystals, our DFT code and VASP agreed within 0.05 eV on a centre and 1 point on a share nine times in ten, but another choice of orbitals often changes a share by 10 to 60% of itself, and typically moves a centre by 0.1 eV, or by 0.3 for an early metal's d and 0.7 for a metal's p."}, "notes": ["Our DFT code projects the states on free atoms' orbitals, made orthogonal by Löwdin's method, and our own script averages over energy, so counts and shares are approximate.", "A shell's centre is the mean energy of the middle 80% of its filled states, over all its element's atoms, and its marks are the means around their 10% and 90% points. Its count includes its share of the bonds, so a formally empty shell has one too.", "Energies are from the Fermi level, and states are counted down to −12 eV, or −17 for Ba 5p, In 5s and In 5p. A shell may have gaps between its marks, so its centre is a mean and needn't be a level. Weight in a distant band can pull a mark far out, and the centre too.", "Densities of states are of both spins, and are converged to about 5%, except beside narrow peaks and in dips. Those at the Fermi level are averaged over about 0.1 eV, so beside a steep edge they take in its tail.", "The rest of the states lies in shells that aren't named, such as most elements' outer s, or in no orbital, as between the atoms. Most metals' empty p shells aren't projected on, so their neighbours' counts and shares take in part of that weight.", "The empty d shell of Ba is projected on for the shares, and not for the counts.", "The d shell of Ba is wide enough to take in part of the neighbours' states, so its weight at the Fermi level can be too high.", "These states are calculated without spin–orbit coupling, which would split Ba 5p and In 5p."], "structure": {"cell": {"a": 4.795, "c": 7.892}, "sites": [["Ba", "1a", 0, 0, 0], ["Rh", "1b", 0, 0, 0.5], ["In", "1c", 0.5, 0.5, 0], ["In", "4i", 0, 0.5, 0.3146]], "relaxed_in": "r²SCAN", "starting_structure": "a calculated one from the Alexandria database"}, "values": {"filled_shells": {"Ba 5p": {"electrons_per_atom": 5.9, "centre_eV": -13.16, "lower_mark_eV": -13.5, "upper_mark_eV": -11.3}, "Rh 4d": {"electrons_per_atom": 8.5, "centre_eV": -2.15, "lower_mark_eV": -3.7, "upper_mark_eV": -1.0}, "In 5s": {"electrons_per_atom": 1.3, "centre_eV": -5.13, "lower_mark_eV": -7.6, "upper_mark_eV": -2.0}, "In 5p": {"electrons_per_atom": 2.0, "centre_eV": -2.59, "lower_mark_eV": -7.4, "upper_mark_eV": -0.4}}, "states_at_the_fermi_level_per_eV_per_atom": 0.32, "mean_states_per_eV_per_atom_in_ranges_from_the_fermi_level": {"−1.5 to 0 eV": 0.63, "−0.3 to 0 eV": 0.37, "0 to 0.3 eV": 0.35, "0 to 1.5 eV": 0.43}, "shares_at_the_fermi_level_percent": {"In 5p": 56, "Ba 5d": 18, "Rh 4d": 15, "In 5s": 9, "the rest": 4}, "states_at_the_fermi_level_per_eV_per_atom_of_its_element": {"Ba 5d": 0.39, "Rh 4d": 0.32, "In 5s": 0.039, "In 5p": 0.25}}, "ground_state": {"method": "r²SCAN", "program": "our DFT code", "energy_above_hull_meV_per_atom": 107, "magnetic_order": "none"}, "notes_on_the_results": {"notes": ["Within 1.5 eV of the Fermi level the density of states, per eV and atom and averaged over about 0.1 eV, is highest (0.82) at −1.05 eV. Within 1.5 eV of the Fermi level it is lowest (0.32) at the Fermi level."]}, "run_times": {"this_property": ["Our DFT code, r²SCAN single point with density of states, 2 runs (7 atoms, 320 k-points, 1,764-point k-mesh for the density of states): 21 to 27 s each on 16 vCPUs (Intel Xeon).", "Of these, the runs added for the analysis of the shells (methods run: r²SCAN) used 5.6 vCPU-minutes.", "Of these, the runs added for the analysis of the Fermi level (methods run: r²SCAN) used 7.2 vCPU-minutes.", "A calculation may also rest on runs that weren't added for it."]}}